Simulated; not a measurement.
{"formula": "InTaSe2", "space_group": "P-6m2", "property": "relaxed structure and formation energy", "method": {"name": "r²SCAN", "program": "dft", "known_error": "On compounds other than oxides and halides in our tests, it missed measured formation enthalpies by 0.06 eV per atom and volumes by 1.6% on average. Its competing phases and elements may have used any of our builds. Put on one zero, their energies agreed within 0.13 meV per atom in nine of ten, but about one magnetic run in fifty ended in another state."}, "notes": ["A learned potential took the relaxation's first steps, and DFT finished it. No distortion of lower symmetry was looked for, except any that an order of spins or orbitals brings, so the crystal may be unstable against one.", "The values with spin–orbit coupling rest on a further run, with no atom moved. All the others leave it out.", "The hull is built from a list of measured and predicted phases of these elements, in the same method. Most of those were relaxed by a learned potential and then loosely by DFT, which in a few left the potential's cell as it was.", "In our tests the cohesive energies of 22 transition metals missed by 0.4 eV per atom on average, and a compound carries its elements' errors in proportion.", "The states at the Fermi level are averaged over about 0.1 eV.", "A crystal with this formula and space group has been made, but this one began from another, predicted structure, and needn't have the same arrangement of atoms.", "The formation energy is relative to tetragonal In, bcc Ta and trigonal Se.", "The relaxed crystal is itself among the listed phases, one from the Materials Project."], "values": {"formation_energy_eV_per_atom": -0.721, "energy_above_hull_meV_per_atom": 24, "cohesive_energy_eV_per_atom": 4.57, "band_gap_eV": 0.0, "states_at_fermi_level_per_eV_per_atom": 0.36, "unenhanced_sommerfeld_coefficient_mJ_per_K2_per_mol_of_atoms": 0.86, "density_g_per_cm3": 8.28, "volume_Å3_per_atom": 22.75, "magnetic_order": "none", "formation_energy_with_spin_orbit_eV_per_atom": -0.716, "band_gap_with_spin_orbit_eV": 0.0, "states_at_fermi_level_with_spin_orbit_per_eV_per_atom": 0.37, "dimensions_of_bonding": 3, "is_polar": false, "nearest_neighbours_Å": {"Ta–Se": 2.6, "In–Se": 3.38}, "neighbours": {"In": "6 Se at 3.38 Å and 6 In at 3.46 Å", "Ta": "6 Se at 2.60 Å and 6 Ta at 3.46 Å [TaSe₆ trigonal prism]", "Se": "3 Ta at 2.60 Å and 3 In at 3.38 Å"}, "lowest_mixture_of_other_formulas": [{"formula": "InTa2Se4", "space_group": "Imm2", "share_of_atoms": 0.875, "formation_energy_eV_per_atom": -0.837, "structure_is_by_analogy": true}, {"formula": "In", "share_of_atoms": 0.125}], "energy_above_that_mixture_meV_per_atom": 12}, "structure": {"cell": {"a": 3.461, "c": 8.775}, "sites": [["In", "1a", 0, 0, 0], ["Ta", "1b", 0, 0, 0.5], ["Se", "2h", "1/3", "2/3", 0.3103]], "relaxed_in": "r²SCAN", "before_relaxation": {"source": "a calculated one from the Materials Project", "space_group": "P-6m2", "cell": {"a": 3.462, "c": 8.771}, "sites": [["In", "1a", 0, 0, 0], ["Ta", "1b", 0, 0, 0.5], ["Se", "2h", "1/3", "2/3", 0.3102]]}}, "notes_on_the_results": {"notes": ["Through its 6 Se, In shares faces with 2 Ta, edges with 6 In, and corners with 12 Ta. Through its 6 Se, Ta shares faces with 2 In, edges with 6 Ta, and corners with 12 In.", "The crystal lies 24 meV per atom above another structure of this formula, one from the Materials Project in space group P-6m2 too but with its atoms arranged differently. That structure has a formation energy of −0.745 eV per atom and 23.6 Å³ per atom, and is listed with 4 atoms in its primitive cell. On its own mesh of k-points, that structure's gap is zero in r²SCAN.", "No lower state came from starting with parallel or opposed spins."]}, "run_times": {"relaxation_and_ground_state": ["The learned potential PET-MAD, first guess at the structure, which DFT may not use (4 atoms): 14 s on 4 vCPUs (AMD EPYC).", "r²SCAN single point, 8 runs: from 5 s (4 atoms, 400 k-points, spin-polarised, light settings) to 17 s (8 atoms, 200 k-points, spin-polarised, light settings) on 4 vCPUs (AMD EPYC), summing to 69 s.", "r²SCAN relaxation (4 atoms, 605 k-points, 7 steps): 17 s on 4 vCPUs (AMD EPYC).", "r²SCAN relaxation (4 atoms, 2,888 k-points, 6 steps): 20 s on 16 vCPUs (AMD EPYC).", "r²SCAN single point with band energies (4 atoms, 605 k-points, bands at 220 k-points): 12 s on 4 vCPUs (AMD EPYC).", "r²SCAN single point with density of states (4 atoms, 2,023 k-points): 14 s on 4 vCPUs (AMD EPYC).", "r²SCAN+SOC single point with density of states (4 atoms, 2,023 k-points): 27 s on 16 vCPUs (AMD EPYC).", "Together these used 21 vCPU-minutes."]}}